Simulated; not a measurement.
{"formula": "Rb2LiVCl6", "space_group": "C2/m", "property": "Bader charges", "method": {"name": "r²SCAN+U (U = 1 eV on V), with Bader's analysis of the density", "program": "our DFT code", "known_error": "In our tests on over 100 crystals, our DFT code's and VASP's mean charges of an element differed by 0.01 e in the median, and by about 0.3 e at most, in perchlorates, where our DFT code's match a calculation with all the electrons."}, "notes": ["A Bader charge is not an oxidation state: in a salt it's usually smaller, and in an alloy it also counts how the atoms share the space.", "Our own script averages the atoms' charges, and gives any maximum of the density on a bond between two like atoms of a non-metal or metalloid to those atoms.", "The remaining notes are on the crystal's structure and ground state.", "In our tests on five chlorides and bromides, the gap in r²SCAN with a U was up to 1.5 eV too narrow.", "r²SCAN+U can choose the wrong magnetic order, or give one to a crystal that really has none.", "With a U, an order of the d orbitals can distort a crystal far more than it really does."], "caution": "The crystal's structure or ground state is in some doubt; see the notes after the results.", "values": {"mean_charges_e": {"Rb": 0.89, "Li": 0.91, "V": 1.79, "Cl": -0.75}, "mean_basin_volumes_Å3": {"Rb": 27.9, "Li": 3.6, "V": 9.2, "Cl": 30.5}}, "structure": {"cell": {"a": 12.209, "b": 7.045, "c": 12.38, "beta": 109.17}, "sites": [["Rb", "4i", 0.1258, 0, 0.3775], ["Rb", "4i", 0.2916, 0, 0.8728], ["Li", "4i", 0.4132, 0, 0.2381], ["V", "2a", 0, 0, 0], ["V", "2d", 0, 0.5, 0.5], ["Cl", "4i", 0.1986, 0, 0.1208], ["Cl", "4i", 0.382, 0, 0.6219], ["Cl", "8j", 0.042, 0.2407, 0.8826], ["Cl", "8j", 0.1189, 0.2621, 0.6203]], "relaxed_in": "r²SCAN+U (U = 1 eV on V)", "starting_structure": "a calculated one from the Materials Cloud three-dimensional crystals database, as copied in the data set Massive Atomic Diversity"}, "ground_state": {"method": "r²SCAN+U", "program": "our DFT code", "energy_above_hull_meV_per_atom": 0, "magnetic_order": "ferromagnetic", "kind_of_order_is_decided_in_this_method": false}, "notes_on_the_results": {"notes": ["The remaining notes are on the crystal's structure and ground state.", "The crystal's structure is within 0.1 Å of space group R-3m.", "The crystal's relaxation began in space group R-3m with 20 atoms in the primitive cell, and didn't keep that symmetry.", "The magnetic order is undecided, since the lowest states are too close to rank with confidence. The spins lie 7.0 Å or more apart and hardly couple, so they would be paramagnetic at all but the lowest temperatures.", "The gap depends on the order: in r²SCAN+U and on the same k-points, another state, with opposed spins and no net moment, has a gap that is 0.10 eV wider."]}, "run_times": {"this_property": ["Our DFT code, r²SCAN+U single point with Bader charges (20 atoms, 108 k-points, spin-polarised): 51 s on 16 vCPUs (AMD EPYC)."]}}